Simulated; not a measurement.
{"formula": "TiTa6Ru5", "space_group": "Cmmm", "property": "plasma frequency and Fermi velocity", "method": {"name": "r²SCAN", "program": "The DFT code and BoltzTraP2 26.3.1", "known_error": "In our tests on 28 metals, its plasma frequencies missed the measured ones by 13% in the median and were mostly too high, most of all in the magnets Fe and FeSn, at 1.7 and 2.6 times the measured."}, "notes": ["BoltzTraP2 interpolated the bands from 9255 irreducible k-points. The sums over the Fermi surface are at 300 K, without spin–orbit coupling. The plasma frequency is Drude's, unscreened. All electrons are taken to have one mean free path λ, which isn't calculated. Correlations that make electrons heavier are left out."], "structure": {"cell": {"a": 4.451, "b": 13.415, "c": 6.34}, "sites": [["Ti", "2a", 0, 0, 0], ["Ta", "4l", 0, 0.5, 0.2487], ["Ta", "8n", 0, 0.1647, 0.2477], ["Ru", "2d", 0, 0, 0.5], ["Ru", "4i", 0, 0.3306, 0], ["Ru", "4j", 0, 0.332, 0.5]], "relaxed_in": "r²SCAN", "starting_structure": "a calculated one from the Alexandria database"}, "values": {"plasma_frequency_eV": 3.34, "rms_fermi_velocity_1e5_m_per_s": 3.23, "resistivity_times_mean_free_path_1e-16_ohm_m2": 15.8, "lowest_plasma_frequency_eV": 2.91, "highest_plasma_frequency_eV": 3.92, "resistivity_times_mean_free_path_along_best_axis_1e-16_ohm_m2": 11.7, "resistivity_times_mean_free_path_along_worst_axis_1e-16_ohm_m2": 21.8}, "ground_state": {"method": "r²SCAN", "program": "dft", "energy_above_hull_meV_per_atom": 99, "magnetic_order": "none"}, "notes_on_the_results": {"notes": ["The plasma frequency is 3.92 eV along c, 3.12 along a and 2.91 along b, with a root mean square of 3.34. On their own k-mesh, these sums have 0.65 states per eV and atom at the Fermi level.", "The resistivity times λ is 11.7 × 10⁻¹⁶ Ω m² along c, 17.2 along a and 21.8 along b, with a harmonic mean of 15.8."]}, "run_times": {"this_property": ["r²SCAN single point with band energies, 24 runs (12 atoms, 216 k-points): from 11 s (bands at 320 k-points) to 57 s (bands at 925 k-points) on 16 vCPUs, summing to 12 min.", "BoltzTraP2, band interpolation and Boltzmann transport, 4 runs (12 atoms, 11 bands): from 3 s (192 irreducible k-points) to 9 s (1,222 irreducible k-points) on 4 vCPUs (Intel Xeon), summing to 21 s.", "BoltzTraP2, band interpolation and Boltzmann transport, 2 runs (12 atoms, 11 bands): 36 s (3,381 irreducible k-points) and 5.8 min (9,255 irreducible k-points) on 32 vCPUs.", "Together these used 6.6 vCPU-hours."]}}